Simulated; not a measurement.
{"formula": "TlV5Se8", "space_group": "Cm", "property": "surface energy and band edges", "of": {"face": "(2 0 -1)", "terminations": ["half a plane of Tl, with Se at 0.97 Å beneath it as cut", "half a plane of Tl, with VSe2 at 1.25 Å beneath it as cut"]}, "method": {"name": "r²SCAN on a slab", "program": "dft"}, "notes": ["The cut leaves half of one plane on each side, and a face that ends in a whole plane can have very different values.", "The slab's two sides differ, so its energy and stress are their means, and any pair of numbers is in the order of the terminations.", "The slab is bare and stoichiometric. A learned potential (PET-OMat) chose its cut and starting positions, from which r²SCAN relaxed it, with its middle held.", "The values leave out spin–orbit coupling.", "The remaining notes are on the crystal's structure and ground state.", "r²SCAN can choose the wrong magnetic order, or give one to a crystal that really has none."], "caution": "Some of these results are doubtful; see the notes after them.", "values": {"mean_surface_energy_J_per_m2": null, "ionisation_energy_eV": null, "electron_affinity_eV": null}, "structure": {"cell": {"a": 18.847, "b": 3.663, "c": 8.948, "beta": 105.18}, "sites": [["Tl", "2a", 0, 0, 0], ["V", "2a", 0.1489, 0, 0.4674], ["V", "2a", 0.2003, 0, 0.8307], ["V", "2a", 0.4818, 0, 0.4924], ["V", "2a", 0.7762, 0, 0.1293], ["V", "2a", 0.8431, 0, 0.5043], ["Se", "2a", 0.0646, 0, 0.6443], ["Se", "2a", 0.2543, 0, 0.3269], ["Se", "2a", 0.3263, 0, 0.9931], ["Se", "2a", 0.4067, 0, 0.6799], ["Se", "2a", 0.5727, 0, 0.3102], ["Se", "2a", 0.6512, 0, 0.9732], ["Se", "2a", 0.7325, 0, 0.6436], ["Se", "2a", 0.9154, 0, 0.3141]], "relaxed_in": "r²SCAN", "starting_structure": "a measured one from the Crystallography Open Database", "slab": {"atoms": 84, "thickness_A": 21.9, "surface_cell": {"a": 7.33, "b": 11.32, "gamma": 80.7}}}, "ground_state": {"method": "r²SCAN", "program": "dft", "energy_above_hull_meV_per_atom": 4, "magnetic_order": "ferromagnetic", "kind_of_order_is_decided_in_this_method": false}, "notes_on_the_results": {"notes": ["Those differ slightly, which adds to the error of any difference between the runs, and can by itself fail a check.", "More than 3.5 Å below the face, neighbouring atoms move 0.5 Å against each other as the slab relaxes, so it may no longer be a piece of this crystal. So its figures are unreliable, and none is given as a value.", "The cut breaks 12.2 Tl–Se (3.31 to 3.74 Å) and 4.9 V–Se (2.61 to 2.70 Å) bonds per nm², besides 2.4 Tl–Tl (3.66 Å) contacts, for the two new faces together.", "The remaining notes are on the crystal's structure and ground state.", "Its volume ends 8% larger than in the measured structure from which it began, which is beyond the usual error.", "The crystal's relaxation began in space group C2/m with 14 atoms in the primitive cell, and didn't keep that symmetry.", "The magnetic order is undecided, since an order that lay near or below parallel spins in rougher runs has no final run on this structure.", "Calculated moments can open a gap as narrow as this crystal's in one that is really a metal, as r²SCAN's do in TaSe₂, though a real gap may also be wider."], "on_the_method": {"known_error": "None applies, since it gives no value."}}, "run_times": {"this_property": ["The learned potential PET-OMat, first guess at the structure, which DFT may not use (14 atoms): 9 s on 4 vCPUs (Intel Xeon).", "The learned potential PET-OMat, screening and relaxations of candidate slabs, 2 runs: 79 s (at most 135 atoms, 1 face) and 3.6 min (at most 96 atoms, 14 faces) on 16 vCPUs.", "r²SCAN single point, 9 runs (spin-polarised): from 46 s (14 atoms, 120 k-points) to 12 min (84 atoms, 40 k-points, cell with vacuum) on 16 vCPUs, summing to 40 min.", "r²SCAN relaxation in a fixed cell, 3 runs (spin-polarised, cell with vacuum): from 3.2 min (56 atoms, 8 k-points, 6 steps) to 15 min (84 atoms, 20 k-points, 9 steps) on 16 vCPUs, summing to 34 min.", "r²SCAN single point with band energies (14 atoms, 80 k-points, bands at 1 k-point, spin-polarised): 16 s on 16 vCPUs (AMD EPYC).", "r²SCAN single point with band energies (14 atoms, 36 k-points, bands at 1 k-point, spin-polarised): 32 s on 4 vCPUs (AMD EPYC).", "HSE06 single point with band energies, 2 runs (14 atoms, 36 k-points, bands at 3 k-points, spin-polarised): 2.1 to 2.2 min each on 16 vCPUs (AMD EPYC).", "PBEsol+U single point, 6 runs (14 atoms, 10 k-points, spin-polarised): 14 to 29 s each on 4 vCPUs (AMD EPYC), summing to 2.4 min.", "PBEsol+U search for the lowest filling of the orbitals (14 atoms, 10 k-points, spin-polarised, light settings): 3.5 min on 4 vCPUs (AMD EPYC).", "HSE06 single point with band energies, 3 runs (14 atoms, 36 k-points, spin-polarised): from 26 min (bands at 7 k-points) to 29 min (bands at 15 k-points) on 16 vCPUs (AMD EPYC), summing to 82 min.", "Together these used 44 vCPU-hours.", "These runs were for 2 cuts of its faces together."]}}